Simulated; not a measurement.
{"formula": "Mn3Pt4Cu", "space_group": "Pmmm", "property": "magnetocrystalline anisotropy and orbital moments", "method": {"name": "r²SCAN with spin–orbit coupling, in the projected form, by second variation, summed by tetrahedra", "program": "dft", "known_error": "On 20 ferromagnetic metals in our tests, given their measured structures and orders, it had the measured easy direction for 16 and the anisotropy constant within a factor of two for 10, but another order can reverse its sign. r²SCAN has no unique form for spins that can tilt. On 60 random magnets with small cells, in the DFT code but with smearing, older PAW data and coarser k-meshes, the spin–orbit part in its multicollinear form, which we trust less, differed from the projected form's by a median of 21%, and had the other sign for 6. In the projected form, second variation came within 10% of self-consistent runs for 56 of the 58 of those that had both."}, "notes": ["The anisotropy field is 2K/M, the magnetic hardness is √(K/μ₀M²), and the bound on the energy product is for a coercivity as large as that field.", "The anisotropy is for 0 K, and includes the dipolar energy. We haven't tested the orbital moments against measurements.", "The remaining notes are on the crystal's structure and ground state.", "r²SCAN can give a metal moments that are too large, or that the real one lacks, and can choose the wrong order.", "r²SCAN's large moments on Mn made several metals' volumes over 5% too large in our tests."], "caution": "Some of these results are doubtful; see the notes after them.", "values": {"anisotropy_constant_MJ_per_m3": 0.49, "anisotropy_energy_meV_per_magnetic_atom": 0.12, "easy_axis": "a", "hard_axis": "b", "direction_is_clear_of_the_k_point_error": true, "anisotropy_field_T": 2.7, "magnetic_hardness_parameter": 1.7, "bound_on_the_energy_product_kJ_per_m3": 42, "spin_magnetisation_T": 0.46, "orbital_moments_μB": {"spins along a": {"Mn1": 0.03, "Mn2": 0.024, "Pt2": 0.011, "Pt3": 0.012, "Cu": 0.003}, "spins along c": {"Mn1": 0.023, "Mn2": 0.019, "Pt2": 0.014, "Pt3": 0.009, "Cu": 0.008}}}, "structure": {"cell": {"a": 3.662, "b": 3.965, "c": 7.934}, "sites": [["Mn", "1a", 0, 0, 0], ["Mn", "2r", 0, 0.5, 0.2551], ["Pt", "1f", 0.5, 0.5, 0], ["Pt", "1h", 0.5, 0.5, 0.5], ["Pt", "2s", 0.5, 0, 0.2509], ["Cu", "1c", 0, 0, 0.5]], "relaxed_in": "r²SCAN", "starting_structure": "a calculated one from the Alexandria database"}, "ground_state": {"method": "r²SCAN", "program": "dft", "energy_above_hull_meV_per_atom": 0, "magnetic_order": "ferrimagnetic"}, "notes_on_the_results": {"notes": ["In the calculated order, spins are opposed in all of the Mn1–Mn2 pairs at 2.83 Å and in none of the Mn1–Mn1 pairs at 3.66 Å. An element's sites are numbered as they come in the structure. The real crystal's pattern can be another.", "Spin–orbit coupling is added to the collinear state by second variation. In r²SCAN the spin moments within atomic spheres are Mn1 −4.01, Mn2 4.05, Pt2 0.15, Pt3 0.09, Cu 0.07 μB.", "The easiest direction is a. Spins along c cost 0.118 meV per magnetic atom more, and along b, the hardest, 0.157. The barrier between the first two is K = 0.49 MJ/m³, to within about 0.07 from the k-points and how they are summed.", "In meV per magnetic atom, the energy along c less that along a is made of +0.030 from spin–orbit coupling in second variation with smearing, −0.008 from removing the smearing and +0.095 from the dipolar fields between the atoms (without a sample's shape). Half the change in each element's spin–orbit energy is Mn −0.408, Pt +0.292, Cu +0.006. That splits what two elements cause together equally between them, and would add up to the first part if second order were exact. Here the shares add up to −0.110, which is far from it, so they are at best a rough guide to which element causes the anisotropy.", "Orbital moments are means over a site's atoms, projected on orthogonalised (Löwdin) atomic orbitals, in second variation, and positive where parallel to the atom's spin.", "The elements' parts nearly cancel, so second variation may be far off a self-consistent result.", "The dipolar part is summed over the spin density of the run without spin–orbit coupling. It leaves out each atom's field on itself, taking an atom to be all the points that lie nearest to it.", "In its projected form, r²SCAN sees the spin density only along the direction that is being tested, so a tilt of the spins away from that direction has no exchange field.", "By the DFT code's own check, second variation's spin–orbit part may be off even in sign, through terms of higher order in the coupling or too coarse a k-mesh.", "The finest k-mesh has 13,230 points. The directions' energies are summed on it by tetrahedra, which have no smearing but converge more slowly with the k-mesh. The density, the spin and orbital moments and the elements' shares have a Gaussian smearing of 0.1 eV. The PAW data and the cutoff, of 627 eV, are the defaults of the DFT code."]}, "run_times": {"this_property": ["r²SCAN single point (8 atoms, 490 k-points, spin-polarised): 35 s on 4 vCPUs (Intel Xeon).", "NumPy and SciPy, dipolar sum over the spin density: 5 s on 4 vCPUs (Intel Xeon).", "r²SCAN single point with force-theorem magnetic anisotropy, continued from the converged state, 2 runs (8 atoms, 490 k-points, spin-polarised): 6.5 min (3,920-point k-mesh for the non-self-consistent bands) and 12 min (13,230-point k-mesh for the non-self-consistent bands) on 4 vCPUs (Intel Xeon).", "Together these used 75 vCPU-minutes."]}}